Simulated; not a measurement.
{"formula": "LiRh2Si2", "space_group": "P4/mbm", "property": "Bader charges", "method": {"name": "r²SCAN, with Bader's analysis of the density", "program": "our DFT code", "known_error": "In our tests on over 100 crystals, our DFT code's and VASP's mean charges of an element differed by 0.01 e in the median, and by about 0.3 e at most, in perchlorates, where our DFT code's match a calculation with all the electrons."}, "notes": ["A Bader charge is not an oxidation state: in a salt it's usually smaller, and in an alloy it also counts how the atoms share the space.", "Our own script averages the atoms' charges, and gives any maximum of the density on a bond between two like atoms of a non-metal or metalloid to those atoms.", "Electrons between the atoms, as in an electride, count as an atom's unless the density has a maximum there."], "structure": {"cell": {"a": 6.988, "c": 2.737}, "sites": [["Li", "2a", 0, 0, 0], ["Rh", "4h", 0.1496, 0.6496, 0.5], ["Si", "4g", 0.3547, 0.8547, 0]], "relaxed_in": "r²SCAN", "starting_structure": "a calculated one from the Materials Project"}, "values": {"mean_charges_e": {"Li": 0.86, "Rh": -1.07, "Si": 0.64}, "mean_basin_volumes_Å3": {"Li": 3.5, "Rh": 19.4, "Si": 12.3}}, "ground_state": {"method": "r²SCAN", "program": "our DFT code", "energy_above_hull_meV_per_atom": 2, "magnetic_order": "none"}, "run_times": {"this_property": ["Our DFT code, r²SCAN single point with Bader charges (10 atoms, 648 k-points): 24 s on 4 vCPUs (AMD EPYC)."]}}